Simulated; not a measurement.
{"formula": "SnS2", "space_group": "P-3m1", "property": "the elastic constants, and the bulk, shear and Young's moduli, in HSE06+D3", "method": {"name": "small strains in HSE06, starting from the crystal as relaxed in HSE06+D3", "program": "dft", "run_in": "HSE06+D3", "as_run": ["The DFT code strained the relaxed crystal in HSE06+D3. Its stresses are corrected for a coarse k-mesh by runs of r²SCAN+rVV10."], "by_quantity": ["bulk modulus: HSE06+D3, Hill's mean"], "in_general": "The crystal is relaxed in HSE06, with D3 dispersion if its ground state is in HSE06+D3 or has layers, chains or molecules, and strained slightly along each independent direction, in its magnetic order. Each cell's atoms are relaxed on a coarse k-mesh, and r²SCAN's change of stress on a fine one corrects for that, except in magnetic, correlated or nearly gapless insulators. The moduli are Hill's means at 0 K. The DFT code relaxes the crystal and each strained cell's atoms, and gives the stresses. Our own scripts combine them and fit the constants."}, "notes": ["The DFT code strained the relaxed crystal in HSE06+D3. Its stresses are corrected for a coarse k-mesh by runs of r²SCAN+rVV10."], "caution": "Some of these results are doubtful; see the notes after them.", "values": {"bulk_modulus_in_HSE06+D3_in_GPa": 43, "shear_modulus_in_HSE06+D3_in_GPa": 28, "Young's_modulus_in_HSE06+D3_in_GPa": 69}, "structure": {"cell": {"a": 3.629, "c": 5.729}, "sites": [["Sn", "1a", 0, 0, 0], ["S", "2d", "1/3", "2/3", 0.2528]], "relaxed_in": "HSE06+D3", "starting_structure": "a measured one from the Crystallography Open Database"}, "notes_on_the_results": {"notes": ["Elastic constants in GPa (atoms relaxed under strains of about 1%, x along a and y in the plane of a and b): C₁₁ = 145, C₁₂ = 38.1, C₁₃ = 15.8, C₃₃ = 39.9, C₄₄ = 14.2, C₁₄ = −1.9.", "A polycrystal, by Hill's mean: bulk modulus 43.1 GPa, shear modulus 28.0 GPa, Young's modulus 69.0 GPa, Poisson's ratio 0.23. The crystal is so anisotropic that the mean is only a rough guide, since Reuss's and Voigt's bounds put the bulk modulus between 34.1 and 52.2 GPa and the shear modulus between 22.2 and 33.7 GPa.", "Held at the hybrid's lattice and not its own, and with its atoms relaxed, r²SCAN+rVV10 gives a bulk modulus of 52.0 GPa and a shear modulus of 29.3 GPa."]}, "run_times": {"this_calculation": ["r²SCAN+rVV10 relaxation in a fixed cell for the elastic constants, 5 runs (3 atoms, 320 k-points): from 9 s (4 steps) to 19 s (5 steps) on 4 vCPUs (Intel Xeon), summing to 71 s.", "HSE06+D3 relaxation in a fixed cell for the elastic constants, 4 runs (3 atoms, 100 k-points): from 13 s (1 step) to 51 s (3 steps) on 16 vCPUs (Intel Xeon), summing to 1.7 min.", "r²SCAN+rVV10 single point for the elastic constants, 8 runs (3 atoms): from 2 s (100 k-points) to 4 s (320 k-points) on 4 vCPUs (Intel Xeon), summing to 24 s.", "Together these used 34 vCPU-minutes."]}}